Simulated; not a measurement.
{"formula": "NaLi2(NH)(NH2)", "space_group": "Pm", "property": "band gap", "method": {"name": "HSE06, without phonons or spin–orbit coupling, but for the values that name the coupling", "program": "dft", "known_error": "In our tests on 150 semiconductors to which it gave 1 to 4 eV, HSE06 missed the measured gap by 0.3 eV on average, and was up to about 1 eV too narrow in ionic ones."}, "notes": ["Coordinates of k are in the reciprocal axes of the conventional cell."], "structure": {"cell": {"a": 3.575, "b": 3.574, "c": 5.706, "beta": 101.53}, "sites": [["Na", "1a", 0, 0, 0], ["Li", "1a", 0.3164, 0, 0.6153], ["Li", "1b", 0.8224, 0.5, 0.6435], ["N", "1a", 0.771, 0, 0.4008], ["N", "1b", 0.3604, 0.5, 0.802], ["H", "1b", 0.4982, 0.5, 0.9782], ["H", "2c", 0.6322, 0.2186, 0.3053]], "relaxed_in": "r²SCAN", "starting_structure": "a calculated one, made by putting other elements into a structure from the Materials Project or the Crystallography Open Database and relaxing it with the learned potential PET-OMat"}, "values": {"band_gap_eV": 2.5, "gap_type": "indirect", "valence_top_at": "zone-boundary point k = (0.5, 0, −0.5)", "conduction_bottom_at": "Γ", "least_direct_gap_eV": 2.76, "least_direct_gap_at": "Γ", "band_gap_with_spin_orbit_eV": 2.5}, "ground_state": {"method": "r²SCAN", "program": "dft", "energy_above_hull_meV_per_atom": 16, "band_gap_eV": 1.66, "magnetic_order": "none"}, "notes_on_the_results": {"notes": ["Spin–orbit coupling doesn't change the gap in r²SCAN on this structure, and so is taken not to change HSE06's."]}, "run_times": {"this_property": ["HSE06 single point with band energies (8 atoms, 144 k-points, bands at 5 k-points): 7 s on 16 vCPUs (AMD EPYC).", "r²SCAN+SOC single point with band energies (8 atoms, 120 k-points, with a search for the band edges over many further k-points): 11 s on 16 vCPUs (Intel Xeon).", "Together these used 4.8 vCPU-minutes.", "Of these, the runs added for a study of the band edges with spin–orbit coupling (methods run: r²SCAN+SOC) used 2.9 vCPU-minutes.", "A calculation may also rest on runs that weren't added for it."]}}